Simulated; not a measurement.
{"property": "adsorption energy", "adsorbate": "NH2", "adsorbate_name": "amino radical", "adsorbate_formula": "H2N", "surface": "bare amorphous HfO₂", "series": ["Adsorption of NHx on bare amorphous HfO₂, changing the number of H", "Adsorption of the radicals CH3, NH2, OH and F on bare amorphous HfO₂, changing the element", "Adsorption of NH2 on bare HfO₂, changing its form and face", "Adsorption of NH2 on amorphous HfO₂, changing how the surface is ended"], "definition": "The energy of the slab with one adsorbate, less those of the relaxed clean slab and the free adsorbate, so that a negative one means binding. It has no zero-point, thermal or spin–orbit term.", "method": "Plane-wave PAW DFT, with a dipole correction and Gaussian smearing of 0.01 eV, extrapolated to none. r²SCAN+rVV10 relaxed the slabs at a cutoff of 570 eV with the Γ point. rev-vdW-DF2, RPBE-D3, HSE06-D3 and ωB97M-V are self-consistent single points on those structures, at 510 eV (570 for ωB97M-V). D3 is the dftd3 library's, with zero damping for RPBE and Becke–Johnson damping for HSE06. The free adsorbate is in a box, at Γ. The DFT code's cutoffs are the middle of a smooth edge, and its single points have its search for lower electronic states. Its runs with the adsorbate are spin-polarised, with the total moment held.", "slab": "The slab was cut from a glass that the learned potential PET-MAD-S 1.6 quenched from the melt, and that r²SCAN+rVV10 relaxed to zero stress. Its lower part is held, and carries three split water molecules. That potential placed the water, and annealed the slab, and r²SCAN+rVV10 then chose among several forms. Its cell has 59 O, 28 Hf and 6 H, and one adsorbate on one side, which is 0.84 per nm².", "search": "The learned potential PET-MAD with D3 proposed poses from 80 starts and 24 further moves. DFT took a few steps in 10 trials, and went on to relax 2. The search was for the whole molecule, and didn't look for its reactions, whose products may lie much lower. Starts were put in contact, so a barrier may lie between the gas and a structure here.", "known_errors": "Against 25 measured energies of small molecules on bare MgO, TiO₂ and ZnO, r²SCAN+rVV10 passed our check. It missed them by 0.12 eV on average (20% of their mean), always binding too strongly, and changes between like cases by 0.08 eV (23%). The other methods' errors in the energies were 9% in rev-vdW-DF2, 17% in RPBE-D3, 24% in HSE06-D3 and 19% in ωB97M-V. None of those adsorbates was a radical or a reactive fragment, so this case counts as unchecked. In 76 adsorptions of molecules on silicon and, less often, its oxide and nitride, mostly weak ones, the mean differences from our values corrected to CCSD(T) were 8% (0.05 eV) for r²SCAN+rVV10, 10% for rev-vdW-DF2, 12% for ωB97M-V, 15% for RPBE-D3 and 17% for HSE06-D3. In 70 random cases, two searches that were at least as thorough as this one differed by over 0.05 eV in five (by up to 1.2 eV, or about 50%), and in a sixth only one of them found a minimum with the molecule whole. So a lower structure is missed in a few per cent or more. In 25 cases, 1.3 to 2 times the area moved the energy by 0.02 eV on average (1%), and 0.19 at most. In 27 cases on nine crystalline faces, a slab half as thick again moved it by 0.01 eV on average (1%) and 0.08 at most, but on rutile TiO₂(110) the thickness moved it by up to 0.3 eV (12%). ", "notes": ["This is one patch of 1.2 nm² of one glass, whose sites differ from each other and from other patches'."], "adsorption_energy_eV": {"r²SCAN+rVV10": -1.8, "rev-vdW-DF2": -1.78, "RPBE-D3": -1.6, "HSE06-D3": -1.67, "ωB97M-V": -1.67}, "agreement": "The 5 functionals agree on the sign. They span 0.20 eV, or 11% of r²SCAN+rVV10's value.", "in_r²SCAN+rVV10": {"geometry": {"about": "A bond here is a distance within 0.4 Å of the sum of two covalent radii, or 0.3 Å with H.", "binding": "Its N is bonded to 1 Hf of the surface.", "bonds_to_the_surface": {"adsorbate N (which had bonds to 2 H) to surface Hf (which had bonds to 6 O)": {"ang": [2.24], "bond_index_ICOBI": [0.51]}}, "height_of_its_lowest_N_over_the_outermost_O_ang": 0.05, "its_most_changed_bonds_free_and_adsorbed_ang": {"N–H": [[1.026, 1.014], [1.026, 1.022]]}, "angles_free_and_adsorbed_deg": {"at its bonded N": [[102.8], [110.0]]}, "largest_move_in_the_slab_but_for_H_ang": {"O": 0.23}, "shortest_distance_to_its_periodic_images_ang": 9.24}, "parts_of_the_energy_eV": {"straining_the_slab": 0.28, "straining_the_adsorbate": 0.04, "joining_the_two_in_those_shapes": -2.12}, "rVV10's_term_within_the_whole_eV": -0.15, "bader_charges_e": {"net_on_the_adsorbate's_atoms": -0.09, "at_its_closest_bonds_before_and_after": {"adsorbate N (which had bonds to 2 H)": [-0.67, -0.94], "surface Hf (which had bonds to 6 O)": [2.65, 2.67]}}, "dipole_of_the_free_adsorbate_debye": 1.77, "shift_of_the_vacuum_level_on_adsorption_eV": -0.46, "moments_muB": {"free_adsorbate": 1.0, "clean_slab": 0.0, "slab_with_the_adsorbate": 1.0, "of_which_on_the_adsorbate_by_hirshfeld": 0.71}, "vibrations": {"about": "Harmonic and unscaled. The slab is fixed. Modes against the surface are rough, and those under 100 cm⁻¹ aren't listed.", "free_per_cm": [3455, 3361, 1531], "adsorbed_per_cm": [3572, 3404, 1517, 715, 564, 478, 401, 219, 138], "change_of_zero_point_energy_on_adsorption_eV": 0.16}, "other_relaxed_structures": [{"binding": "Its N is bonded to 1 Hf of the surface. It donates 1 hydrogen bond.", "closest_bonds": ["adsorbate N (which had bonds to 2 H) to surface Hf (which had bonds to 5 O), 2.28 Å"], "energy_from_the_same_zero_eV": -1.68}], "structure": {"about": "In Å, from the slab's nearest atom, with z along the outward normal.", "cell_ang": [[11.045, 0.0, 0.0], [-0.301, 10.819, 0.0], [0.0, 0.0, 28.0]], "adsorbate": ["N 0.40 -0.43 2.16", "H 0.49 -1.40 2.46", "H 0.55 0.20 2.94"], "nearest_atoms_of_the_slab": ["Hf 0.00 0.00 0.00", "O 1.52 -3.28 1.55", "O 2.79 -0.31 2.11", "O -0.34 -2.02 -0.07", "O -0.94 1.77 0.66", "Hf 3.10 -2.09 1.17", "O 1.90 -0.22 -0.49", "O 1.63 2.26 0.52", "Hf 3.22 1.04 0.68", "Hf 0.78 -3.85 -0.22", "O -1.95 -0.12 -0.92"]}}, "orbital_levels_from_the_vacuum_eV": {"about": "A thin slab's edges differ from a thick crystal's, and may be those of either face. An empty level within 1.2 eV of the vacuum is left out.", "r²SCAN+rVV10": {"clean_slab_over_the_whole_zone": {"highest_filled": -7.07, "lowest_empty": -2.8}, "free_adsorbate": {"highest_filled": -7.51, "lowest_empty": -3.56}, "with_the_adsorbate_on_the_mesh": {"highest_filled": -6.67, "lowest_empty": -4.81, "shares_of_those_on_the_adsorbate": [0.0, 0.67]}}, "HSE06": {"clean_slab_over_the_whole_zone": {"highest_filled": -7.76, "lowest_empty": -2.43}, "free_adsorbate": {"highest_filled": -8.4, "lowest_empty": -3.23}, "with_the_adsorbate_on_the_mesh": {"highest_filled": -7.35, "lowest_empty": -4.41, "shares_of_those_on_the_adsorbate": [0.0, 0.68]}}}, "runs_below": "They are those on the slab with its adsorbate, and any that ran out of memory. The references' had like inputs, and are left out with their warnings. The first steps were stopped after six on purpose, which the DFT code can call a failure.", "run_times": ["search for poses with the learned potential PET-MAD-S 1.6.0 and D3 (96 atoms): 688 s on 16 vCPUs (AMD EPYC).", "r²SCAN+rVV10 first steps from several poses in the DFT code, 3 runs (96 atoms): 349 to 1,268 s each on 8 vCPUs (AMD EPYC, Intel Xeon).", "r²SCAN+rVV10 relaxation, 2 runs (96 atoms): 155 to 426 s each on 8 vCPUs (AMD EPYC, Intel Xeon).", "r²SCAN+rVV10 forces at displaced structures, for vibrations, in the DFT code (96 atoms): 2,157 s on 8 vCPUs (Intel Xeon).", "r²SCAN+rVV10 single point, 2 runs (96 atoms): 376 to 704 s each on 8 vCPUs (Intel Xeon).", "rev-vdW-DF2 and RPBE single points (96 atoms): 529 s on 8 vCPUs (Intel Xeon).", "HSE06 single point (96 atoms): 2,444 s on 8 vCPUs (Intel Xeon).", "run in the DFT code that needed more memory: 630 s on 8 vCPUs (Intel Xeon).", "run in the DFT code that needed more memory: 8,175 s on 16 vCPUs (Intel Xeon).", "ωB97M-V single point (96 atoms): 2,379 s on 32 vCPUs (AMD EPYC)."]}